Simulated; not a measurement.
{"formula": "C18H10F12I2N2", "space_group": "P-1", "property": "Bader charges", "method": {"name": "r²SCAN+rVV10, with Bader's analysis of the density", "program": "our DFT code", "known_error": "In our tests on over 100 crystals, our DFT code's and VASP's mean charges of an element differed by 0.01 e in the median, and by about 0.3 e at most, in perchlorates, where our DFT code's match a calculation with all the electrons."}, "notes": ["Sites are numbered by element in the order of the structure's list, and are given only where an element's atoms differ by 0.05 e or more.", "A Bader charge is not an oxidation state: in a salt it's usually smaller, and in an alloy it also counts how the atoms share the space.", "Our own script averages the atoms' charges, and gives any maximum of the density on a bond between two like atoms of a non-metal or metalloid to those atoms.", "The values leave out spin–orbit coupling.", "The remaining notes are on the crystal's structure and ground state.", "In a crystal of molecules, the gap in r²SCAN+rVV10 was typically 35 to 45% narrower than by G₀W₀ in our tests."], "values": {"mean_charges_e": {"C": 0.52, "H": 0.07, "N": -1.31, "I": 0.24, "F": -0.67}, "charges_of_unlike_sites_e": {"C1": 0.55, "C2": -0.04, "C3": 0.55, "C4": -0.02, "C5": 0.01, "C6": 1.11, "C7": 1.29, "C8": -0.02, "C9": 1.28}, "mean_basin_volumes_Å3": {"C": 8.5, "H": 6.5, "N": 14.8, "I": 43.9, "F": 14.2}}, "structure": {"cell": {"a": 5.016, "b": 8.585, "c": 11.926, "alpha": 90.11, "beta": 96.96, "gamma": 90.35}, "sites": [["C", "2i", 0.0006, 0.1931, 0.2019], ["C", "2i", 0.0642, 0.2536, 0.9835], ["C", "2i", 0.1239, 0.6705, 0.9605], ["C", "2i", 0.19, 0.1093, 0.1523], ["C", "2i", 0.2274, 0.1395, 0.0398], ["C", "2i", 0.3628, 0.6734, 0.3573], ["C", "2i", 0.4122, 0.9271, 0.481], ["C", "2i", 0.4212, 0.0591, 0.9796], ["C", "2i", 0.449, 0.1949, 0.5901], ["H", "2i", -0.0271, 0.1746, 0.2897], ["H", "2i", 0.0835, 0.2825, 0.8965], ["H", "2i", 0.2542, 0.583, 0.0035], ["H", "2i", 0.3086, 0.0234, 0.2018], ["H", "2i", 0.4335, 0.1012, 0.8945], ["N", "2i", 0.1551, 0.6987, 0.8529], ["I", "2i", 0.4254, 0.4963, 0.7368], ["F", "2i", 0.1657, 0.7406, 0.2859], ["F", "2i", 0.1859, 0.978, 0.4196], ["F", "2i", 0.2479, 0.6022, 0.4397], ["F", "2i", 0.2452, 0.2586, 0.5224], ["F", "2i", 0.3471, 0.8537, 0.5736], ["F", "2i", 0.3492, 0.12, 0.676]], "relaxed_in": "r²SCAN+rVV10", "starting_structure": "a measured one from the Crystallography Open Database"}, "ground_state": {"method": "r²SCAN+rVV10", "program": "our DFT code", "energy_above_hull_meV_per_atom": 317, "magnetic_order": "none"}, "notes_on_the_results": {"notes": ["The remaining notes are on the crystal's structure and ground state.", "Its volume ends 9% smaller than in the measured structure from which it began. The calculation leaves out thermal and zero-point expansion."]}, "run_times": {"this_property": ["Our DFT code, r²SCAN+rVV10 single point with Bader charges (44 atoms, 96 k-points): 47 s on 16 vCPUs (Intel Xeon)."]}}